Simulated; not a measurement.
{"formula": "NaP", "space_group": "P2_12_12_1", "property": "point defect", "of": {"defect": "Se on P's site", "site": ["P", "4a", 0.1543, 0.1798, 0.1166]}, "method": {"name": "r²SCAN supercell at one k-point, searched from several starting structures in PBEsol, corrected for its size, and set against HSE06's band edges", "program": "VASP 6.6.1, with our DFT code for the band edges and the permittivity, and pydefect 0.10.1 for the correction"}, "notes": ["The remaining notes are on the crystal's structure and ground state.", "The gap in r²SCAN is typically 20 to 30% too narrow, by our tests."], "caution": "Some of these results are doubtful; see the notes after them.", "structure": {"cell": {"a": 5.605, "b": 6.02, "c": 10.084}, "sites": [["Na", "4a", 0.1149, 0.1125, 0.4185], ["Na", "4a", 0.1557, 0.3349, 0.7843], ["P", "4a", 0.1121, 0.5566, 0.5338], ["P", "4a", 0.1543, 0.1798, 0.1166]], "relaxed_in": "r²SCAN", "starting_structure": "a measured one from the Crystallography Open Database"}, "values": {"host_band_gap_eV": 1.55, "stable_charges": [1, 0, -1, -2, -3], "transition_levels": [{"charges": "+1/0", "above_valence_band_eV": 0.69, "below_conduction_band_eV": 0.86}, {"charges": "0/-1", "above_valence_band_eV": 1.1, "below_conduction_band_eV": 0.45}, {"charges": "-1/-2", "above_valence_band_eV": 1.41, "below_conduction_band_eV": 0.14}, {"charges": "-2/-3", "above_valence_band_eV": 1.49, "below_conduction_band_eV": 0.06}], "formation_energy_with_fermi_level_at_valence_band_top_eV": {"+1": 1.36, "0": 2.05, "-1": 3.15, "-2": 4.56, "-3": 6.06}, "formation_energy_with_fermi_level_in_mid_gap_eV": 2.05, "growth_for_these_energies": {"favours_the_defect": "most", "chemical_potentials_from_elements_at_0_K_eV": {"Se": -2.25, "P": -0.25}, "in_equilibrium_with": ["solid Na₃P₇ (structure by analogy)", "solid Na₂Se from the Materials Project"]}, "unpaired_electrons": {"+1": 0, "0": 1, "-1": 0, "-2": 1, "-3": 0}, "capture_of_a_carrier": {"charge_before": 1, "captures": "electron", "zero_phonon_line_eV": 0.86, "relaxation_energy_eV": 0.73, "mean_phonon_energy_meV": 20, "huang_rhys_factor": 36.0, "classical_barrier_to_nonradiative_capture_eV": 0.01, "emission_peak_if_radiative_eV": null, "emission_width_at_300_K_eV": null}}, "ground_state": {"method": "r²SCAN", "program": "our DFT code", "energy_above_hull_meV_per_atom": 0, "magnetic_order": "none"}, "notes_on_the_results": {"notes": ["Charges from +1 to −3 were calculated, in a supercell of 64 atoms whose images lie 11.7 Å apart. There, at one mean-value k-point, away from Γ, VASP relaxed 21 defect structures with PBEsol, and then, with r²SCAN, the best at each charge that the defect held. A relaxation stops, often at its first step in the second functional, once it is predicted to gain under 4 meV more in the first or 8 meV in the second, and that gain is counted. One that runs out of steps may have up to 50 meV left. The size correction (after Kumagai and Oba) uses a static permittivity of 10.4 to 14.3 by axis. Of two sites it is on the one that is lowest at a charge of +1, by 0.07 eV in PBEsol. Its other charges were started only there, and on another site its levels may differ.", "Aligned by the mean electrostatic potential, HSE06's valence-band top lies 0.28 eV below r²SCAN's, and its conduction-band bottom 0.07 eV above r²SCAN's, whose gap is 1.20 eV with the supercell's settings. Unless it is said below, a deep level stays put while those edges move, so its depth changes by that edge's shift.", "At a charge of +1, it has 2 P at 2.39 to 2.43 Å, where P had 2 P at 2.22 to 2.25 Å. At a charge of 0, with one unpaired electron and 49% of the atoms' spin on one P, it has 1 P at 2.36 Å and 1 Na at 2.81 Å, where P had 2 P at 2.22 to 2.25 Å and 1 Na at 2.98 Å (of which 1 P is now 3.16 Å away), and lies 0.5 Å off the site. At a charge of −1, it has 1 P at 2.38 Å and 3 Na at 2.74 to 2.86 Å, where P had 2 P at 2.22 to 2.25 Å (of which 1 P is now 3.55 Å away), and lies 0.8 Å off the site. At a charge of −2, with one unpaired electron and 69% of the atoms' spin on one P and one Se, it has 7 Na at 2.67 to 2.98 Å, where P had 2 P at 2.22 to 2.25 Å and 3 Na at 2.96 to 3.03 Å (of which 2 P are now 3.29 to 3.58 Å away), and lies 1.0 Å off the site, and one Na atom has moved 0.8 Å towards the defect's site. At a charge of −3, it has 7 Na at 2.62 to 2.93 Å, where P had 2 P at 2.22 to 2.25 Å and 4 Na at 2.96 to 3.03 Å (of which 2 P are now 3.65 to 3.73 Å away), and lies 1.3 Å off the site, and one Na atom has moved 1.2 Å towards the defect's site.", "At a charge of +1 the defect can capture an electron from the conduction-band bottom, which frees 0.86 eV. The atoms then move, by 5.4 amu^½ Å in mass-weighted distance, and give 0.73 eV to phonons, so the emission peaks at 0.13 eV. Of that relaxation, 0.12 eV is the correction for the cell's size, mostly for the ions' polarisation beyond it. The motion and its forces are only those within the cell. By the forces that set off that motion, the phonons' mean energy is 20 meV, and so the Huang–Rhys factor is 36. That makes the band 0.29 eV wide at half its height in the cold, and 0.47 eV at 300 K. The two states' parabolas cross 0.01 eV up, which is the classical barrier to capture without light. Any error in HSE06's gap passes into these energies. Stiff modes rule the phonons' mean energy, so the Huang–Rhys factor is a lower bound. By these energies so much of what the capture frees goes to phonons that it would hardly give light, so its peak and width are only for information. In our tests in GaN, this method's emission peaks were 0.15 to 0.9 eV too low.", "That near the conduction-band bottom, and at so high a charge, (−1/−2) and (−2/−3) may not lie in the gap at all, given the error of the correction for the cell's size.", "The level (−2/−3) lies inside r²SCAN's own conduction band, and would leave the gap if it moved with that edge to HSE06's. The charge −2 is stable by only 0.04 eV, which is within this method's error, so it may not be stable at all. Only the nearest neighbours are listed, so longer bonds may be left out.", "Another form of this crystal is 4 meV per atom lower, so this one may be unstable to a distortion that this supercell can't hold."], "on_the_method": {"known_error": "Twenty donors' levels were 0.15 eV from measured ones on average, but the seven deeper than 0.1 eV were 0.4 off and the worst 1.4; formation energies were 0.5 eV off for Schottky and Frenkel pairs, nearly all in halides, and a like calculation of neutral oxygen vacancies was 0.8 eV off."}}, "run_times": {"this_property": ["Our DFT code, r²SCAN single point (16 atoms, 36 k-points): 12 s on 4 vCPUs (AMD EPYC).", "Our DFT code, HSE06 single point (16 atoms, 75 k-points): 2.2 min on 16 vCPUs (AMD EPYC).", "Our DFT code, r²SCAN single point with band energies (16 atoms, 75 k-points, bands at 4 k-points): 16 s on 4 vCPUs (AMD EPYC).", "Our DFT code, r²SCAN DFPT Γ-point phonons, permittivity and Born charges with their ground state (16 atoms, 64 k-points, further k-points of its own for the field's response): 80 s on 16 vCPUs (AMD EPYC).", "pydefect, finite-size charge corrections, 23 runs: 2 to 4 s each on 4 vCPUs (AMD EPYC), summing to 73 s.", "Its runs, timed or not, include those on the perfect crystal, and any on an element, but not those behind its hull of competing phases."]}}